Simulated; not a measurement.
{"formula": "RbMnPO4", "space_group": "P2_1", "property": "band gap and magnetic moments under pressure", "method": {"name": "r²SCAN+U (U = 1.7 eV on Mn), from cells of slightly less and more volume with the shape and atoms relaxed, at 0 K", "program": "dft", "known_error": "In our tests of r²SCAN on nine mostly stiff crystals without moments, the gap's dE/d ln V was on average 1.0 eV from the measured one and its dE/dP 7 meV per GPa, though a soft crystal's error per GPa can be many times that, and those tests say nothing of a magnet's slopes."}, "notes": ["The remaining notes are on the crystal's structure and ground state.", "In our tests on oxides of divalent Mn or Ni, the gap in r²SCAN with a U was mostly too narrow, by up to 1.8 eV.", "r²SCAN+U can choose the wrong magnetic order, or give one to a crystal that really has none."], "caution": "Some of these results are doubtful; see the notes after them.", "values": {"gap_slope_with_pressure_meV_per_GPa": 18.7, "gap_slope_with_log_volume_eV": -0.69, "least_direct_gap_slope_with_log_volume_eV": -0.68, "log_moment_slope_with_log_volume": 0.02, "hydrostatic_bulk_modulus_GPa": 36.9}, "structure": {"cell": {"a": 8.991, "b": 5.451, "c": 9.14, "beta": 90.56}, "sites": [["Rb", "2a", 0.0094, 0, 0.2012], ["Rb", "2a", 0.4891, 0.4584, 0.6907], ["Mn", "2a", 0.1612, 0.015, 0.5686], ["Mn", "2a", 0.3265, 0.4534, 0.091], ["P", "2a", 0.2048, 0.4731, 0.4236], ["P", "2a", 0.3014, 0.9554, 0.8993], ["O", "2a", 0.0518, 0.3884, 0.4848], ["O", "2a", 0.1884, 0.0631, 0.7889], ["O", "2a", 0.1879, 0.5337, 0.2598], ["O", "2a", 0.2652, 0.6962, 0.5073], ["O", "2a", 0.2675, 0.6801, 0.9231], ["O", "2a", 0.2867, 0.0913, 0.047], ["O", "2a", 0.3067, 0.2497, 0.4505], ["O", "2a", 0.4599, -0.0139, 0.8391]], "relaxed_in": "r²SCAN+U (U = 1.7 eV on Mn)", "starting_structure": "a calculated one from the Materials Project"}, "ground_state": {"method": "r²SCAN+U", "program": "dft", "energy_above_hull_meV_per_atom": 0, "band_gap_eV": 3.55, "magnetic_order": "antiferromagnetic"}, "notes_on_the_results": {"notes": ["With 2% less and more volume (steps of 0.02 in ln V), and the shape and atoms relaxed, in the same magnetic order, the pressure changes by +0.76 and −0.72 GPa, which is a bulk modulus of 36.9 GPa. Each 1% of volume changes a by 0.23%, b by 0.19% and c by 0.58%, and the angles too.", "The r²SCAN+U gap changes by +14 meV when squeezed and by −13 meV when stretched, so dE/d ln V is −0.69 eV and dE/dP is 18.7 meV per GPa.", "The gap stays direct, so the least direct gap has nearly the same slope.", "The integral of the spin density's size, which is 0.71 μB per atom, changes by −0.04% when squeezed and by +0.04% when stretched, so d ln m/d ln V is 0.02.", "A slope of under 1 eV in the volume is within the method's error, so even its sign is unsure.", "The remaining notes are on the crystal's structure and ground state.", "In rougher runs, whose k-points may differ, another magnetic order lies only 2.6 meV per Mn above the one that is given, and has a gap in r²SCAN+U that is about 0.3 eV narrower."]}, "run_times": {"this_property": ["r²SCAN+U relaxation in a fixed cell, 9 runs (28 atoms, 90 k-points, spin-polarised): from 1.7 min (4 steps) to 3.0 min (6 steps) on 16 vCPUs (AMD EPYC), summing to 22 min.", "r²SCAN+U single point with band energies, 3 runs (28 atoms, 90 k-points, bands at 45 k-points, spin-polarised): 65 to 83 s each on 16 vCPUs (AMD EPYC), summing to 3.8 min.", "Together these used 7.0 vCPU-hours."]}}